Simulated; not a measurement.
{"formula": "TiPd2Au6", "space_group": "C2/m", "property": "plasma frequency and Fermi velocity", "method": {"name": "r²SCAN", "program": "The DFT code and BoltzTraP2 26.3.1", "known_error": "In our tests on 28 metals, its plasma frequencies missed the measured ones by 13% in the median and were mostly too high, most of all in the magnets Fe and FeSn, at 1.7 and 2.6 times the measured."}, "notes": ["BoltzTraP2 interpolated the bands from 3033 irreducible k-points. The sums over the Fermi surface are at 300 K, without spin–orbit coupling. The plasma frequency is Drude's, unscreened. All electrons are taken to have one mean free path λ, which isn't calculated. Correlations that make electrons heavier are left out."], "values": {"plasma_frequency_eV": 3.83, "rms_fermi_velocity_1e5_m_per_s": 4.77, "resistivity_times_mean_free_path_1e-16_ohm_m2": 17.8, "lowest_plasma_frequency_eV": 3.75, "highest_plasma_frequency_eV": 3.95, "resistivity_times_mean_free_path_along_best_axis_1e-16_ohm_m2": 17.2, "resistivity_times_mean_free_path_along_worst_axis_1e-16_ohm_m2": 18.1}, "structure": {"cell": {"a": 12.395, "b": 3.923, "c": 6.504, "beta": 108.63}, "sites": [["Ti", "2a", 0, 0, 0], ["Pd", "4i", 0.4496, 0, 0.6818], ["Au", "4i", 0.1084, 0, 0.6711], ["Au", "4i", 0.219, 0, 0.334], ["Au", "4i", 0.3387, 0, 0.9941]], "relaxed_in": "r²SCAN", "starting_structure": "a calculated one from the Alexandria database"}, "ground_state": {"method": "r²SCAN", "program": "dft", "energy_above_hull_meV_per_atom": 9, "magnetic_order": "none"}, "notes_on_the_results": {"notes": ["The plasma frequency is 3.95 eV at 2° from [10−1], 3.78 at 25° from the normal to the ab plane and 3.75 along b, with a root mean square of 3.83. On their own k-mesh, these sums have 0.41 states per eV and atom at the Fermi level.", "The resistivity times λ is 17.2 × 10⁻¹⁶ Ω m² at 8° from [10−1] and 18.1 across that direction, with a harmonic mean of 17.8."]}, "run_times": {"this_property": ["r²SCAN single point with band energies, 9 runs (9 atoms, 300 k-points): from 11 s (bands at 144 k-points) to 31 s (bands at 1,011 k-points) on 16 vCPUs (AMD EPYC), summing to 3.0 min.", "BoltzTraP2, band interpolation and Boltzmann transport, 4 runs (9 atoms): from 4 s (4 bands, 144 irreducible k-points) to 61 s (5 bands, 3,033 irreducible k-points) on 4 vCPUs (AMD EPYC), summing to 79 s.", "Together these used 53 vCPU-minutes."]}}